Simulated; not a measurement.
{"layers_of": "CN", "formula": "CN", "series": "Only the coverage changes.", "face": "Al₃Ti(110)", "about": "Part of a network of reactions for the thermal atomic layer deposition of Al3Ti on itself. The slab was cut from the crystal at rev-vdW-DF2's lattice (a = 3.833, c = 8.610 Å), and is 8.1 Å thick, with its lowest 57% of atoms held and Al outermost. In rev-vdW-DF2 it had the lowest surface energy of 23 endings of 9 low-index faces that aren't polar, each in its smallest cell, at chemical potentials midway between those of the film's equilibria with its two neighbouring solids. In rev-vdW-DF2's tests of this slab with Cl, CO and an adatom, a finer k-mesh than the energies' moved an energy of adsorption by up to 0.03 eV (1.9%), a wider cell (where the site was the same) by 0.007 eV (0.5%), and more held layers by 0.07 eV (4.5%), where the percentages are of those energies' mean size.", "method": "Plane-wave PAW DFT in our DFT code. rev-vdW-DF2 made the structures and vibrations, from starts that learned potentials proposed, and r²SCAN+rVV10, optB88-vdW and RPBE are single points on those structures. optB88-vdW is close kin to rev-vdW-DF2, so their agreement shows little. RPBE has no dispersion, so it binds large fragments too weakly, to the slab and to each other. A star marks what is adsorbed. Energies are electronic, with no zero-point energy unless they say so. PET-MAD ran with D3 dispersion. The slab is Al66Ti18, with its lowest 48 atoms held, in a cell of 1.40 nm² by 25 Å, with a dipole correction. Its k-mesh is 2×2 shifted for structures and 3×3 shifted for energies, which are extrapolated from a Gaussian smearing of 0.2 eV. Each energy had a search for lower electronic states. rev-vdW-DF2's also tested for a magnet, and the other methods have spin only where it found one. Each layer is the lowest that was found with every copy whole and touching the slab, and with no atom of the slab over about 1.8 Å from its site. It has to repeat with the cell, so an order that doesn't fit is missed. Copies may not come within bonding distance, of about 1.25 single bonds, except by metal, Si or B atoms, or as bare P. Nothing here tests a layer against breaking up, or against a compound of the film.", "known_errors": ["Against 9 binding energies of H, O and small molecules on Ru, Rh and Ir, derived from measurements, the mean absolute error was 0.33 eV (29% of the mean size) in rev-vdW-DF2, 0.49 (43%) in r²SCAN+rVV10, 0.33 (29%) in optB88-vdW and 0.29 (25%) in RPBE. In rev-vdW-DF2, all of them were too strong. RPBE's error is mostly that of NH₃ and two alkanes, which it binds too weakly or not at all. In rev-vdW-DF2, 7 differences between them of over 0.2 eV (0.61 on average) were 25% off, and 100% had the right sign. So rev-vdW-DF2 missed our pass mark (0.2 eV and 25%, with differences under 50% off and 85% right in sign). Trends between faces are barely tested. No measured case had a halogen, a precursor or a large ligand, or was on Mo or a compound.", "Against the 7 densest layers seen in vacuum on Ru and Rh, the mean absolute error was 0.10 of a layer (17% of the mean size) in rev-vdW-DF2, 0.14 (23%) in r²SCAN+rVV10, 0.10 (17%) in optB88-vdW and 0.08 (14%) in RPBE. Ours end where one more molecule binds by under 30 kT, partly at assumed temperatures, and Cl's and Br's were 56% and 31% too dense in rev-vdW-DF2, though slow sticking may limit the measured ones. Against 2 measured falls of binding with coverage on Ru, the mean absolute error was 0.18 eV (41% of the mean size) in rev-vdW-DF2, 0.15 (34%) in r²SCAN+rVV10, 0.18 (40%) in optB88-vdW and 0.07 (16%) in RPBE. So rev-vdW-DF2 met our pass mark (20% in the layers, and 0.2 eV and 50% in the falls). No measured case was of a large ligand, or on Mo or a compound.", "For 42 random fragments and faces, a search twice as long from another seed differed by 0.010 eV a copy on average over 216 counts (4% of their mean change with coverage), and 0.24 at worst, where no atom of the slab had moved by over 0.8 Å. Where one had, it was 0.037 eV a copy on average over 69 counts (11% of their mean change with coverage), and 0.23 at worst.", "In 54 random cases with no spin in the narrower cells, VASP's r²SCAN+rVV10 gave the changes in a copy's mean energy with coverage within 0.011 eV of this program's on average (2.4% of their mean size), and 0.05 eV at worst."], "search": "At each count the learned potential PET-MAD began 80 to 128 relaxations, of ordered and random arrangements and of changes to the lowest. Another learned potential also ranked the lowest, with short anneals. DFT relaxed up to 4 of each count, and a lower one may exist.", "reaction": "CH4(g) + NH3(g) → CN* + 3.5 H2(g)", "how_to_read": "A further copy's energy is the mean for those added since the row before. Structures have z from the clean slab's highest atom. Only the last listed copy vibrates, with everything else still, and it needn't be a typical one.", "clean_face_in_rev-vdW-DF2": {"sides_Å": [[10.84, 0.0], [-2.71, 12.91]], "repeats_of_its_smallest_cell": 6, "work_function_eV": 4.3, "highest_atoms_Å": "Ti 2.71 0.00 -1.28; Ti 8.13 0.00 -1.28; Ti 5.42 4.30 -1.28; Ti 0.00 4.30 -1.28; Ti 2.71 8.61 -1.28; Ti 8.13 8.61 -1.28; Al 5.42 0.00 -1.10; Al 0.00 0.00 -1.10; Al 8.13 4.30 -1.10; Al 2.71 4.30 -1.10; Al 5.42 8.61 -1.10; Al 0.00 8.61 -1.10; Al 4.06 2.15 0.00; Al 9.49 2.15 0.00; Al 6.78 6.46 0.00; Al 1.36 6.46 0.00; Al 4.07 10.76 0.00; Al -1.36 10.76 0.00; Al 6.78 2.15 0.00; Al 1.35 2.15 0.00; Al -1.36 6.46 0.00; Al 4.07 6.46 0.00; Al 6.78 10.76 0.00; Al 1.36 10.76 0.00"}, "layers": [{"copies": 1, "per_nm²": 0.7, "each_further_copy_eV": {"rev-vdW-DF2": 1.99, "r²SCAN+rVV10": 2.39, "optB88-vdW": 1.86, "RPBE": 2.72, "range": "0.86 eV, 38% of their mean size (0.53 eV without RPBE)", "signs": "agree"}, "in_rev-vdW-DF2": {"copies_by_their_bonds": {"C to 2 Al and 1 Ti; N to 2 Al and 1 Ti": 1}, "bonds_to_the_slab_Å": {"C–Al": "2.04", "C–Ti": "2.10", "N–Al": "1.95", "N–Ti": "2.20"}, "mean_bader_charge_e": -2.92, "work_function_eV": 4.34, "largest_move_of_a_slab_atom_Å": 0.2, "the_last_copy's_wavenumbers_cm-1": "340 358 398 456 471 1001", "structure_Å": "C 5.42 3.69 0.63; N 5.42 5.08 0.68"}}, {"copies": 4, "per_nm²": 2.9, "mean_of_all_copies_eV": {"rev-vdW-DF2": 1.81, "r²SCAN+rVV10": 2.2, "optB88-vdW": 1.65, "RPBE": 2.61}, "in_rev-vdW-DF2": {"copies_by_their_bonds": {"C to 2 Al and 1 Ti; N to 2 Al and 1 Ti": 2, "C to 1 Al and 1 Ti; N to 2 Al": 2}, "bonds_to_the_slab_Å": {"C–Al": "1.93 to 2.24", "C–Ti": "2.00 to 2.15", "N–Al": "1.88 to 2.05", "N–Ti": "2.24 to 2.26"}, "to_the_nearest_other_copy_Å": "2.55 to 2.62", "mean_bader_charge_e": -2.35, "work_function_eV": 4.33, "largest_move_of_a_slab_atom_Å": 1.49, "the_last_copy_is_bonded": "C to 1 Al and 1 Ti; N to 2 Al", "the_last_copy's_wavenumbers_cm-1": "241 296 382 501 508 1539", "structure_Å": "C 0.19 5.27 0.61; N 0.12 3.93 0.89; C 9.43 0.71 0.05; N 10.11 1.45 0.81; C 3.89 4.57 0.21; N 4.72 3.58 0.67; C 6.87 0.74 0.05; N 6.17 1.43 0.82"}}, {"copies": 6, "per_nm²": 4.3, "mean_of_all_copies_eV": {"rev-vdW-DF2": 1.82, "r²SCAN+rVV10": 2.16, "optB88-vdW": 1.66, "RPBE": 2.57}, "in_rev-vdW-DF2": {"copies_by_their_bonds": {"C to 2 Al and 1 Ti; N to 2 Al and 1 Ti": 3, "C to 1 Al and 1 Ti; N to 2 Al": 2, "C to 2 Al and 1 Ti; N to 1 Al": 1}, "bonds_to_the_slab_Å": {"C–Al": "1.94 to 2.33", "C–Ti": "2.00 to 2.18", "N–Al": "1.87 to 2.01", "N–Ti": "2.22 to 2.31"}, "to_the_nearest_other_copy_Å": "2.45 to 3.42", "work_function_eV": 4.51, "largest_move_of_a_slab_atom_Å": 1.72, "the_last_copy_is_bonded": "C to 1 Al and 1 Ti; N to 2 Al", "the_last_copy's_wavenumbers_cm-1": "230 321 388 493 535 1527", "structure_Å": "C -0.01 5.49 0.69; N -0.10 4.17 1.07; C 2.77 9.26 0.73; N 2.78 7.89 0.85; C 9.38 0.82 0.07; N 9.96 1.62 0.85; C 3.83 4.71 0.20; N 4.65 3.68 0.65; C 2.46 0.98 0.56; N 2.14 1.73 1.48; C 6.94 0.86 -0.01; N 6.24 1.58 0.75"}}, {"copies": 8, "per_nm²": 5.7, "mean_of_all_copies_eV": {"rev-vdW-DF2": 1.98, "r²SCAN+rVV10": 2.3, "optB88-vdW": 1.82, "RPBE": 2.69}, "in_rev-vdW-DF2": {"copies_by_their_bonds": {"C to 2 Al and 1 Ti; N to 2 Al and 1 Ti": 4, "C to 1 Al and 1 Ti; N to 2 Al": 2, "C to 2 Al and 1 Ti; N to 2 Al": 1, "C to 2 Al; N to 1 Al": 1}, "bonds_to_the_slab_Å": {"C–Al": "1.92 to 2.33", "C–Ti": "1.96 to 2.19", "N–Al": "1.87 to 2.14", "N–Ti": "2.19 to 2.31"}, "to_the_nearest_other_copy_Å": "2.59 to 3.15", "work_function_eV": 4.73, "largest_move_of_a_slab_atom_Å": 1.61, "the_last_copy_is_bonded": "C to 2 Al; N to 1 Al", "the_last_copy's_wavenumbers_cm-1": "92 196 246 280 342 1974", "structure_Å": "C 2.64 9.27 0.64; N 2.75 7.91 0.82; C 6.85 0.84 -0.03; N 6.10 1.53 0.72; C 8.17 8.02 0.70; N 8.26 9.39 0.68; C 2.50 0.91 0.35; N 2.49 1.86 1.21; C 0.08 5.43 0.74; N -0.05 4.12 1.08; C 3.91 4.83 0.21; N 4.75 3.83 0.70; C 9.43 0.80 0.03; N 10.09 1.56 0.81; C 5.70 10.80 1.88; N 4.61 10.97 2.31"}}, {"copies": 10, "per_nm²": 7.1, "mean_of_all_copies_eV": {"rev-vdW-DF2": 1.99, "r²SCAN+rVV10": 2.32, "optB88-vdW": 1.81, "RPBE": 2.71}, "in_rev-vdW-DF2": {"copies_by_their_bonds": {"C to 2 Al and 1 Ti; N to 2 Al and 1 Ti": 4, "C to 1 Al and 1 Ti; N to 2 Al": 2, "N to 2 Al": 1, "C to 1 Al; N to 1 Al": 1, "C to 2 Al and 1 Ti; N to 2 Al": 1, "C to 3 Al and 1 Ti; N to 2 Al": 1}, "bonds_to_the_slab_Å": {"C–Al": "1.92 to 2.54", "C–Ti": "1.94 to 2.24", "N–Al": "1.84 to 2.27", "N–Ti": "2.21 to 2.35"}, "to_the_nearest_other_copy_Å": "2.57 to 3.07", "work_function_eV": 4.82, "largest_move_of_a_slab_atom_Å": 1.64, "the_last_copy_is_bonded": "C to 2 Al and 1 Ti; N to 2 Al and 1 Ti", "the_last_copy's_wavenumbers_cm-1": "308 402 496 524 596 1084", "structure_Å": "C 6.86 0.80 0.05; N 6.15 1.48 0.80; C 4.65 6.58 3.15; N 5.26 6.99 2.21; C -0.15 5.57 0.69; N -0.19 4.25 1.11; C 1.58 12.15 2.04; N 1.59 13.26 2.42; C 2.72 9.25 0.71; N 2.69 7.87 0.77; C 8.22 8.51 0.94; N 8.29 9.86 0.68; C 9.43 0.86 0.09; N 10.04 1.64 0.87; C -0.33 13.95 0.16; N -0.45 14.75 1.17; C 6.72 5.29 -0.22; N 7.49 5.90 0.65; C 3.85 4.62 0.27; N 4.61 3.58 0.78"}}, {"copies": 12, "per_nm²": 8.6, "mean_of_all_copies_eV": {"rev-vdW-DF2": 2.1, "r²SCAN+rVV10": 2.43, "optB88-vdW": 1.92, "RPBE": 2.78}, "in_rev-vdW-DF2": {"copies_by_their_bonds": {"C to 2 Al and 1 Ti; N to 2 Al and 1 Ti": 4, "C to 2 Al and 1 Ti; N to 2 Al": 2, "C to 2 Al; N to 1 Al": 2, "C to 1 Al and 1 Ti; N to 2 Al": 2, "C to 1 Al": 1, "C to 1 Al; N to 1 Al": 1}, "bonds_to_the_slab_Å": {"C–Al": "1.93 to 2.39", "C–Ti": "1.93 to 2.18", "N–Al": "1.84 to 2.20", "N–Ti": "2.12 to 2.33"}, "to_the_nearest_other_copy_Å": "2.52 to 3.03", "mean_bader_charge_e": -1.98, "work_function_eV": 5.44, "largest_move_of_a_slab_atom_Å": 1.61, "the_last_copy_is_bonded": "C to 2 Al and 1 Ti; N to 2 Al and 1 Ti", "the_last_copy's_wavenumbers_cm-1": "331 371 445 479 521 1087", "structure_Å": "C 6.72 5.35 -0.20; N 7.49 6.01 0.62; C 5.85 10.34 1.74; N 4.77 10.42 2.24; C 3.87 4.62 0.26; N 4.64 3.59 0.78; C 8.42 8.58 0.79; N 8.59 9.87 0.34; C -0.15 5.50 0.69; N -0.17 4.19 1.10; C -1.78 12.03 2.37; N -2.22 12.42 3.38; C 2.45 1.01 0.16; N 2.31 1.84 1.15; C 6.90 0.81 0.01; N 6.19 1.51 0.76; C 1.65 12.19 2.08; N 1.67 13.31 2.45; C 9.41 0.81 0.08; N 10.02 1.60 0.85; C 5.38 7.08 2.32; N 4.44 6.46 2.67; C 2.52 9.25 0.59; N 2.61 7.88 0.76"}}, {"copies": 14, "per_nm²": 10.0, "mean_of_all_copies_eV": {"rev-vdW-DF2": 2.16, "r²SCAN+rVV10": 2.47, "optB88-vdW": 1.97, "RPBE": 2.8}, "in_rev-vdW-DF2": {"copies_by_their_bonds": {"C to 2 Al; N to 1 Al": 4, "C to 1 Al; N to 1 Al": 4, "C to 2 Al and 1 Ti; N to 1 Al and 1 Ti": 2, "C to 3 Al and 1 Ti; N to 2 Al and 1 Ti": 2, "C to 2 Al and 1 Ti; N to 2 Al and 1 Ti": 1, "C to 2 Al and 1 Ti; N to 2 Al": 1}, "bonds_to_the_slab_Å": {"C–Al": "1.92 to 2.51", "C–Ti": "1.96 to 2.29", "N–Al": "1.84 to 2.14", "N–Ti": "1.95 to 2.31"}, "to_the_nearest_other_copy_Å": "2.75 to 3.02", "copies_under_a_slab_atom": 6, "work_function_eV": 4.75, "largest_move_of_a_slab_atom_Å": 1.66, "the_last_copy_is_bonded": "C to 1 Al; N to 1 Al", "the_last_copy's_wavenumbers_cm-1": "151 193 272 304 425 2064", "structure_Å": "C 6.37 5.57 -0.06; N 5.23 5.11 0.44; C 1.01 5.56 -0.09; N -0.16 5.16 0.41; C 10.46 1.69 1.66; N 11.45 1.35 2.21; C 5.04 1.64 1.66; N 6.03 1.24 2.17; C 7.66 3.58 1.72; N 8.27 4.51 2.13; C 2.29 3.55 1.62; N 2.84 4.48 2.11; C 4.62 8.16 0.37; N 3.40 7.42 0.64; C 9.68 8.28 0.37; N 8.61 7.36 0.57; C 6.24 11.01 2.03; N 5.27 10.73 2.68; C 0.92 10.80 2.07; N 0.10 10.42 2.86; C 4.10 11.53 -0.51; N 3.17 10.67 0.06; C -1.15 12.06 0.00; N -1.95 11.40 0.79; C -0.12 6.68 2.70; N 0.93 7.16 2.52; C 5.29 6.60 2.87; N 6.29 7.18 2.65"}}], "denser_layers": "With 16 copies DFT's relaxations left no such layer: one of the slab's atoms left its site (4 starts). So the last row is where the search ended, and a real layer may saturate before or after it.", "unevenness": "In rev-vdW-DF2 these counts lie above patches of a thinner and a denser layer: 8 (0.42 eV a cell). Either the copies gather into islands, or the denser layer rebuilds the face, or the cell or the search missed a lower arrangement.", "lower_structures": ["In rev-vdW-DF2, with 14 in the cell, a start in which one of the slab's atoms left its site ended 0.72 eV a cell lower, so that layer is at best metastable."], "doubts": ["Some of these results are doubtful; see the notes after them."], "notes_on_the_results": {"doubts": ["With 4, 6, 8, 10, 12, 14 in the cell, atoms of the slab move by up to 1.7 Å, which the listed structures don't show. So those energies include a lifting of atoms or a rebuilding of the face, which wasn't searched for itself. They can lie several eV a cell above the lowest, so no further copy's energy is listed between such a row and the next."]}, "run_times": ["a search for a fragment's layers with the learned potential PET-MAD (132 atoms): 6,595 s on 16 vCPUs (AMD EPYC).", "anneals by molecular dynamics, and relaxations with a learned potential, and not DFT, 9 runs (86 to 120 atoms): 87 to 149 s each on one shared H100.", "relaxations with a learned potential, and not DFT, 9 runs (86 to 120 atoms): 1 to 4 s each on one shared H100.", "rev-vdW-DF2 relaxation of a slab in our DFT code, 31 runs (84 to 120 atoms): 22 to 693 s each on 16 vCPUs (AMD EPYC).", "rev-vdW-DF2 single point on a slab in our DFT code, with a search for lower electronic states, 9 runs (84 to 112 atoms): 16 to 330 s each on 16 vCPUs (AMD EPYC).", "r²SCAN+rVV10 single point on a slab in our DFT code, with a search for lower electronic states, 8 runs (84 to 112 atoms): 87 to 324 s each on 16 vCPUs (AMD EPYC, Intel Xeon).", "optB88-vdW single point on a slab in our DFT code, with a search for lower electronic states, 8 runs (84 to 112 atoms): 23 to 72 s each on 16 vCPUs (AMD EPYC).", "RPBE single point on a slab in our DFT code, with a search for lower electronic states, 8 runs (84 to 112 atoms): 21 to 51 s each on 16 vCPUs (AMD EPYC).", "rev-vdW-DF2 force constants of an adsorbate by finite differences in our DFT code, 7 runs (86 to 112 atoms): 185 to 292 s each on 16 vCPUs (AMD EPYC)."]}